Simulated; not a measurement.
{"what": "The passage of one Zr atom through monolayer 1H-MoS₂ with two neighbouring S vacancies in the upper face.", "series": ["Metals through monolayer 1H-MoS₂ with two neighbouring S vacancies in the upper face (the metal changes)", "Zr through openings in monolayer 1H-MoS₂ (the opening changes)"], "method": "Plane-wave PAW DFT in our DFT code, with a smooth cutoff about 450 eV, Gaussian smearing of 0.01 eV, a dipole correction and a search for lower electronic states at each minimum and top. Structures, and every value that names no other method, are from r²SCAN+rVV10 on Γ alone, at its own lattice constant. The values of HSE06+rVV10, rev-vdW-DF2, RPBE are single points at those structures, and not their own minima or saddles. HSE06's rVV10 has our DFT code's own fitted damping. RPBE has no dispersion. Each value under energies includes the change that r²SCAN+rVV10 gave on a Γ-centred 3×3 k-mesh. The periodic cell is neutral, with one guest, and the sheet free-standing, with no substrate, metal film or field. Energies are static, with no zero-point or thermal terms, and with collinear spin and no spin–orbit coupling.", "search": "The learned potential PET-MAD-S 1.6 proposed the structures: it dropped the atom on up to ten spots of each face (or of one, where they're alike) and put it at 16 random places in the sheet, all within 2.3 Å of the defect's middle, and relaxed 14 ways through, of which 1 had its minima relaxed in DFT. The minima and tops given here were then relaxed in r²SCAN+rVV10, with every atom free and the cell fixed, the tops by a climbing elastic band. The atom was also dropped into the widest channel in r²SCAN+rVV10 itself. The path is the lowest over all those hops, which may be joined through copies by symmetry. Hops that looked far lower than the highest weren't climbed. No path was tried on which the atom stays behind in place of one of the sheet's, so a lower route may exist.", "lab_check": "The barriers are unchecked, as we found no measured one for a metal's passage through a known opening. Against related measurements, mostly on supported sheets or bulk crystals, r²SCAN+rVV10 missed two of our marks. Taking a top under the free atom's energy plus 0.3 eV as passable, it gave 4 of 5 reported outcomes (3 of them inferred with DFT's help), but not the only one that was blocked, Au at bilayer silica. For K on graphene it gave a binding 46% (0.46 eV) stronger, and a height just over 7% lower, than those on graphite, against marks of 25% and 7%. It met our marks on 6 bond lengths in graphene's holes (1.2% off on average; 4 are EXAFS fits of N-doped carbon powders) and on adatoms' sites and magnetism (5 of 6 right, but not Co's site).", "known_errors": "The search can miss a lower path or minimum. A second one, with other random starts and twice the effort, moved 5 of 58 random cases' barriers by over 0.1 eV: one down by 0.4 eV (53%), and four up by 8 to 14%. Another learned potential led DFT to a barrier over 0.1 eV lower in 2 of 27 (by 4 to 5%), and to such a deeper minimum in 1 of 28 (by 7% of its binding). Cells about twice as large moved 10 barriers by 0.05 eV on average (1.5% of their mean, but 45% of the smallest), and their binding energies by up to 7%, though the cases that depend most on the k-mesh weren't among them. In 4 cases VASP, on the same structures, differed by up to 0.02 eV in the barrier (at most 8%) and up to 0.13 eV in the binding energy (29% of that one).", "definitions": "A minimum counts if the guest has pulled none of the sheet's atoms from its place and lies within 3.1 Å of the defect's axis, or else only where no other was found. A landing is the lowest such one that an atom dropped from that side relaxed into, which can lie within the sheet, or at which the proposed paths stopped at over 2.1 Å from the middle on that side, if the way from there has the same top. A barrier is the path's top over that landing, so it leaves out the energy to get away again afterwards. The binding energy is the free atom's and the empty sheet's, less that of the deepest minimum that counts, which needn't lie on the path. A height is over the sheet's middle plane, as that lies about the atom. The solid metal is hcp Zr.", "empty_sheet": {"cell": "Mo27S52", "unstrained_lattice_constant_A": 3.172, "faces_are_alike": false, "widest_straight_channel_radius_to_the_nuclei_A": 1.65, "cell_moment_muB": {"r²SCAN+rVV10": 0.0, "HSE06+rVV10": 0.0, "rev-vdW-DF2": 0.0, "RPBE": 0.0}, "highest_filled_and_lowest_empty_level_from_the_upper_vacuum_eV": {"r²SCAN+rVV10": [-6.02, -4.98], "HSE06+rVV10": [-6.29, -4.82]}, "about": "This is the lowest form that was found from starts near the plain cut. One whose atoms have hopped to other sites could be lower.", "largest_move_as_the_opening_relaxed_A": 0.29}, "free_atom_moment_muB": {"r²SCAN+rVV10": 4.0, "HSE06+rVV10": 4.0, "rev-vdW-DF2": 2.0, "RPBE": 2.0}, "energies": {"barrier_from_above_eV": {"r²SCAN+rVV10": 4.2, "HSE06+rVV10": 4.07, "rev-vdW-DF2": 4.02, "RPBE": 4.24}, "barrier_from_below_eV": {"r²SCAN+rVV10": 1.33, "HSE06+rVV10": 1.18, "rev-vdW-DF2": 0.99, "RPBE": 1.4}, "binding_energy_eV": {"r²SCAN+rVV10": 6.82, "HSE06+rVV10": 7.3, "rev-vdW-DF2": 7.06, "RPBE": 6.15}, "top_over_the_free_atom_eV": {"r²SCAN+rVV10": -2.62, "HSE06+rVV10": -3.23, "rev-vdW-DF2": -3.04, "RPBE": -1.91}, "deepest_minimum_over_the_solid_metal_eV": {"r²SCAN+rVV10": -0.87}, "top_over_the_solid_metal_eV": {"r²SCAN+rVV10": 3.33}, "deepest_minimum_over_an_adatom_on_the_perfect_sheet_eV": {"r²SCAN+rVV10": -3.86, "HSE06+rVV10": -4.17, "rev-vdW-DF2": -3.66, "RPBE": -3.63}, "top_over_an_adatom_on_the_perfect_sheet_eV": {"r²SCAN+rVV10": 0.33, "HSE06+rVV10": -0.1, "rev-vdW-DF2": 0.36, "RPBE": 0.61}}, "agreement": {"barrier_from_above": "The 4 functionals span 0.22 eV (5% of r²SCAN+rVV10's value), and agree on the sign.", "binding_energy": "The 4 functionals span 1.15 eV (17% of r²SCAN+rVV10's value), and agree on the sign.", "top_over_the_free_atom": "The 4 functionals span 1.32 eV (50% of r²SCAN+rVV10's value), and agree on the sign."}, "rates": {"about": "log₁₀ of the passages a second of an atom at the upper landing, by Arrhenius's law with an assumed, and not calculated, attempt frequency of 10¹³ per second. It leaves out getting away on the far side, and the atom's leaving by easier ways.", "at_100_C": {"r²SCAN+rVV10": -43.7, "HSE06+rVV10": -42.0, "rev-vdW-DF2": -41.3, "RPBE": -44.3, "spread_in_decades": 3.0}, "at_400_C": {"r²SCAN+rVV10": -18.4, "HSE06+rVV10": -17.5, "rev-vdW-DF2": -17.1, "RPBE": -18.7, "spread_in_decades": 1.6}}, "landing_from_above": {"height_A": 2.03, "nearest_neighbours_A": {"Mo": [2.73, 2.73, 2.74], "S": [2.81, 2.84, 2.99]}, "guest_hirshfeld_moment_muB": 0.0, "guest_bader_charge_e": 1.36, "largest_move_of_a_sheet_atom_A": 0.17, "cell_moment_muB": {"r²SCAN+rVV10": 0.0, "HSE06+rVV10": 0.0, "rev-vdW-DF2": 0.0, "RPBE": 0.0}, "highest_filled_and_lowest_empty_level_from_the_upper_vacuum_eV": {"r²SCAN+rVV10": [-5.53, -4.58], "HSE06+rVV10": [-5.85, -4.39]}}, "landing_from_below": {"height_A": -3.18, "nearest_neighbours_A": {"S": [2.46, 2.47, 2.47], "Mo": [3.16]}, "guest_hirshfeld_moment_muB": 1.55, "guest_bader_charge_e": 1.4, "largest_move_of_a_sheet_atom_A": 0.15, "cell_moment_muB": {"r²SCAN+rVV10": 2.0, "HSE06+rVV10": 2.0, "rev-vdW-DF2": 2.0, "RPBE": 2.0}, "highest_filled_and_lowest_empty_level_from_the_upper_vacuum_eV": {"r²SCAN+rVV10": [-5.39, -4.85], "HSE06+rVV10": [-5.78, -4.7]}}, "top_of_the_path": {"height_A": 0.41, "nearest_neighbours_A": {"S": [2.48, 2.69, 2.71, 2.85], "Mo": [2.51, 2.53, 2.86, 2.99]}, "guest_hirshfeld_moment_muB": 0.0, "guest_bader_charge_e": 1.35, "sheet_bonds_opened": ["Mo–S from 2.35 to 4.25 Å", "Mo–S from 2.37 to 2.97 Å"], "sheet_bonds_made": ["Mo–S from 3.99 to 2.51 Å"], "largest_move_of_a_sheet_atom_A": 1.79, "cell_moment_muB": {"r²SCAN+rVV10": 0.0, "HSE06+rVV10": 0.0, "rev-vdW-DF2": 0.0, "RPBE": 0.0}, "highest_filled_and_lowest_empty_level_from_the_upper_vacuum_eV": {"r²SCAN+rVV10": [-5.57, -5.19], "HSE06+rVV10": [-5.84, -5.1]}, "energy_of_bending_the_sheet_alone_eV": 5.35}, "path": {"about": "From above to below, in r²SCAN+rVV10, without the finer mesh. Energies count from the landing from above, and the images' include the smearing's entropy.", "steps": [{"minimum_eV": 0.0, "height_A": 2.03, "nearest_neighbours_A": {"Mo": [2.73, 2.73, 2.74], "S": [2.81, 2.84, 2.99]}}, {"hop": "climbed", "top_eV": 4.19, "images_height_A": [2.03, 1.86, 1.35, 1.26, 0.72, 0.41, -0.03, -0.48, -0.89], "images_eV": [0.0, 0.48, 2.43, 3.44, 3.7, 4.19, 3.41, 2.87, 2.73], "images_cell_moment_muB": [0, 0, 0, 0, 0, 0, 0, 0, 0]}, {"minimum_eV": 2.73, "height_A": -0.89, "nearest_neighbours_A": {"S": [2.38, 2.38, 2.48, 2.67], "Mo": [2.57, 2.96, 2.98, 3.23, 3.37]}}, {"hop": "climbed", "top_eV": 3.59, "images_height_A": [-0.89, -1.2, -1.71, -2.11, -2.33, -2.24, -2.33, -2.62, -2.79], "images_eV": [2.73, 2.91, 3.03, 3.15, 3.39, 3.57, 3.46, 3.59, 2.95], "images_cell_moment_muB": [0.0, 0.0, 0.0, 0.0, 0.0, 0.0, 0.0, 0.0, 2.0], "its_dips_relaxed": [{"minimum_eV": 3.34, "height_A": -2.37, "nearest_neighbours_A": {"S": [2.31, 2.4, 2.5, 2.9], "Mo": [2.63, 3.12, 3.41]}}]}, {"minimum_eV": 2.95, "height_A": -2.79, "nearest_neighbours_A": {"S": [2.34, 2.34, 2.39], "Mo": [3.21, 3.22, 3.29]}}, {"hop": "climbed", "top_eV": 3.55, "images_height_A": [-2.79, -3.0, -3.2, -3.19, -3.18], "images_eV": [2.95, 3.29, 3.55, 3.13, 2.86], "images_cell_moment_muB": [2.0, 2.0, 2.0, 2.0, 2.0]}, {"minimum_eV": 2.86, "height_A": -3.18, "nearest_neighbours_A": {"S": [2.46, 2.47, 2.47], "Mo": [3.16]}}], "crosses_this_far_from_the_axis_A": 1.1}, "structures": {"about": "Cartesian positions in Å, from r²SCAN+rVV10, of the guest and of 24 of the sheet's atoms about its way.", "cell": [[14.276, 8.242, 0.0], [-14.276, 8.242, 0.0], [0.0, 0.0, 17.0]], "empty": ["Mo 2.29 -0.49 -0.14", "S 3.82 -1.36 1.50", "S 3.97 -1.36 -1.61", "S -3.85 1.38 1.53", "S -3.96 1.39 -1.58", "Mo -0.72 -0.41 -0.17", "S 0.77 -1.40 -1.71", "Mo -2.32 2.27 -0.09", "S -0.82 1.36 -1.71", "S -2.33 4.05 1.52", "S -2.41 4.12 -1.60", "Mo 0.72 2.22 -0.14", "S 2.13 1.23 1.49", "S 2.38 1.37 -1.64", "Mo -0.80 5.00 -0.04", "S 0.73 3.99 1.50", "S 0.81 4.11 -1.61", "Mo -2.32 -3.16 -0.01", "S -0.73 -4.03 1.53", "S -0.78 -4.13 -1.58", "Mo 0.80 -3.15 -0.09", "Mo -3.89 -0.43 -0.01", "S -2.17 -1.25 1.49", "S -2.34 -1.35 -1.62"], "landing_from_above": ["Zr -0.80 1.27 1.78", "Mo 2.29 -0.50 -0.16", "S 3.82 -1.37 1.49", "S 4.00 -1.37 -1.60", "S -3.78 1.38 1.51", "S -4.02 1.33 -1.62", "Mo -0.73 -0.46 -0.33", "S 0.85 -1.42 -1.80", "Mo -2.35 2.31 -0.23", "S -0.81 1.38 -1.85", "S -2.31 4.03 1.47", "S -2.39 4.22 -1.67", "Mo 0.76 2.23 -0.25", "S 2.02 1.18 1.52", "S 2.45 1.33 -1.66", "Mo -0.81 5.04 -0.08", "S 0.68 3.95 1.46", "S 0.80 4.19 -1.65", "Mo -2.31 -3.14 -0.01", "S -0.71 -4.00 1.52", "S -0.79 -4.13 -1.59", "Mo 0.80 -3.14 -0.13", "Mo -3.90 -0.46 -0.02", "S -2.11 -1.20 1.50", "S -2.44 -1.40 -1.68"], "landing_from_below": ["Zr -0.83 -0.48 -3.27", "Mo 2.34 -0.37 -0.20", "S 3.81 -1.32 1.46", "S 4.00 -1.36 -1.62", "S -3.88 1.38 1.55", "S -4.01 1.38 -1.59", "Mo -0.76 -0.44 -0.11", "S 0.81 -1.39 -1.66", "Mo -2.39 2.25 -0.11", "S -0.80 1.39 -1.65", "S -2.33 4.02 1.52", "S -2.40 4.13 -1.59", "Mo 0.86 2.20 -0.20", "S 2.22 1.28 1.51", "S 2.47 1.42 -1.72", "Mo -0.79 4.99 -0.03", "S 0.76 3.96 1.46", "S 0.82 4.14 -1.62", "Mo -2.34 -3.20 -0.01", "S -0.75 -4.04 1.55", "S -0.80 -4.16 -1.59", "Mo 0.75 -3.18 -0.10", "Mo -3.94 -0.42 -0.01", "S -2.22 -1.28 1.52", "S -2.39 -1.38 -1.59"], "top_of_the_path": ["Zr -1.22 0.52 0.52", "Mo 2.31 -0.44 -0.03", "S 3.84 -1.40 1.53", "S 3.91 -1.35 -1.57", "S -3.72 1.47 1.51", "S -4.00 1.32 -1.59", "Mo -0.17 -1.72 0.92", "S 0.65 -1.41 -1.31", "Mo -2.43 2.60 -0.28", "S -0.83 1.55 -1.71", "S -2.35 4.24 1.41", "S -2.44 4.37 -1.80", "Mo 0.78 2.44 -0.21", "S 2.13 1.37 1.51", "S 2.37 1.37 -1.62", "Mo -0.80 5.13 -0.16", "S 0.71 4.15 1.43", "S 0.83 4.26 -1.72", "Mo -2.43 -3.27 0.16", "S -0.65 -4.09 1.62", "S -0.90 -4.17 -1.59", "Mo 0.95 -3.50 -0.23", "Mo -4.01 -0.49 0.13", "S -2.47 -1.46 1.88", "S -2.26 -1.31 -1.15"]}, "run_times": ["relaxation with r²SCAN+rVV10 in our DFT code (3 atoms): 6 s on 8 vCPUs (AMD EPYC).", "starting structures, relaxed by the learned potential PET-MAD-S 1.6 (79 atoms): 52 s on 4 vCPUs (AMD EPYC).", "r²SCAN+rVV10 relaxations in our DFT code, with searches for lower electronic states, 27 runs (79 to 80 atoms): 93 to 1,238 s each on 16 vCPUs (AMD EPYC, AMD EPYC 9755, Intel Xeon).", "a search for resting places and paths, by the learned potential PET-MAD-S 1.6 (80 atoms): 1,359 s on 8 vCPUs (Intel Xeon).", "r²SCAN+rVV10 climbing elastic band in our DFT code, with a search for lower electronic states at its top, 3 runs (80 atoms): 1,242 to 2,999 s each on 16 vCPUs (Intel Xeon).", "single points in our DFT code, with searches for lower electronic states, by r²SCAN+rVV10, rev-vdW-DF2, RPBE, 5 runs (1 to 80 atoms): 116 to 1,040 s each on 16 vCPUs (AMD EPYC, Intel Xeon).", "HSE06+rVV10 single point in our DFT code, started from r²SCAN+rVV10's, with searches for lower electronic states, 3 runs (80 atoms): 40 to 94 s each on one H100.", "single points in our DFT code, with searches for lower electronic states, by r²SCAN+rVV10 (79 atoms): 361 s on 16 vCPUs (Intel Xeon).", "HSE06+rVV10 single point in our DFT code, started from r²SCAN+rVV10's, with searches for lower electronic states, 2 runs (1 to 79 atoms): 15 to 31 s each on one H200.", "r²SCAN+rVV10 single points of the free atom in our DFT code, from 2 starts of its spin, with searches for lower electronic states (1 atoms): 251 s on 8 vCPUs (Intel Xeon).", "rev-vdW-DF2 single points of the free atom in our DFT code, from 2 starts of its spin, with searches for lower electronic states (1 atoms): 97 s on 8 vCPUs (AMD EPYC).", "RPBE single points of the free atom in our DFT code, from 2 starts of its spin, with searches for lower electronic states (1 atoms): 145 s on 8 vCPUs (Intel Xeon).", "HSE06+rVV10 single points of the free atom in our DFT code, from 2 starts of its spin, with searches for lower electronic states (1 atoms): 185 s on 8 vCPUs (AMD EPYC).", "r²SCAN+rVV10 relaxation of the solid metal in our DFT code (2 atoms): 18 s on 8 vCPUs (Intel Xeon)."]}